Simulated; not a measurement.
{"formula": "Ba2SrPd4Bi3", "space_group": "P-4m2", "property": "plasma frequency and Fermi velocity", "method": {"name": "r²SCAN+rVV10", "program": "The DFT code and BoltzTraP2 26.3.1", "known_error": "In our tests on 28 metals, its plasma frequencies missed the measured ones by 13% in the median and were mostly too high, most of all in the magnets Fe and FeSn, at 1.7 and 2.6 times the measured."}, "notes": ["BoltzTraP2 interpolated the bands from 90 irreducible k-points. The sums over the Fermi surface are at 300 K, without spin–orbit coupling. The plasma frequency is Drude's, unscreened. All electrons are taken to have one mean free path λ, which isn't calculated. Correlations that make electrons heavier are left out."], "structure": {"cell": {"a": 4.864, "c": 11.368}, "sites": [["Ba", "2g", 0, 0.5, 0.2748], ["Sr", "1a", 0, 0, 0], ["Pd", "1c", 0.5, 0.5, 0.5], ["Pd", "1d", 0, 0, 0.5], ["Pd", "2g", 0, 0.5, 0.8574], ["Bi", "1b", 0.5, 0.5, 0], ["Bi", "2g", 0, 0.5, 0.6188]], "relaxed_in": "r²SCAN+rVV10", "starting_structure": "a calculated one from the Alexandria database"}, "values": {"plasma_frequency_eV": 2.81, "rms_fermi_velocity_1e5_m_per_s": 4.17, "resistivity_times_mean_free_path_1e-16_ohm_m2": 27.7, "lowest_plasma_frequency_eV": 2.01, "highest_plasma_frequency_eV": 3.14, "resistivity_times_mean_free_path_along_best_axis_1e-16_ohm_m2": 22.0, "resistivity_times_mean_free_path_along_worst_axis_1e-16_ohm_m2": 57.7}, "ground_state": {"method": "r²SCAN+rVV10", "program": "dft", "energy_above_hull_meV_per_atom": 40, "magnetic_order": "none"}, "notes_on_the_results": {"notes": ["The plasma frequency is 3.14 eV in the ab plane and 2.01 along c, with a root mean square of 2.81. On their own k-mesh, these sums have 0.47 states per eV and atom at the Fermi level.", "The resistivity times λ is 22.0 × 10⁻¹⁶ Ω m² in the ab plane and 57.7 along c, with a harmonic mean of 27.7."]}, "run_times": {"this_property": ["r²SCAN+rVV10 single point with band energies, 3 runs (10 atoms, 192 k-points): from 11 s (bands at 40 k-points) to 53 s (bands at 320 k-points) on 16 vCPUs (AMD EPYC), summing to 82 s.", "BoltzTraP2, band interpolation and Boltzmann transport, 2 runs (10 atoms, 6 bands): 5 s (40 irreducible k-points) and 6 s (90 irreducible k-points) on 4 vCPUs (AMD EPYC).", "Together these used 23 vCPU-minutes."]}}